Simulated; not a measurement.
{"fragment": "Ti(HN(CH3)2)(N(CH3)2)2(NH2)Cp", "formula": "TiC11H26N4", "abbreviations": {"Cp": "cyclopentadienyl, C5H5"}, "face": "TiN(100)", "about": "Part of a network of reactions for the thermal atomic layer deposition of TiN on itself. The slab was cut from the crystal at rev-vdW-DF2's lattice (a = 4.230 Å), and is 6.4 Å thick, with its lowest 50% of atoms held and N and Ti outermost. In rev-vdW-DF2 it had the lowest surface energy of 6 endings with the film's own formula, of 6 low-index faces that aren't polar, each in its smallest cell. In rev-vdW-DF2's tests of this slab with Cl, CO and an adatom, a finer k-mesh than the energies' moved an energy of adsorption by up to 0.03 eV (1.4%), a wider cell (where the site was the same) by 0.010 eV (0.5%), and more held layers by 0.12 eV (6.2%), where the percentages are of those energies' mean size. Its low work function can bring the program's warning of density in the vacuum, but 7.5 Å more vacuum moved the energies of NH₃, NH₂ and Br by under 0.001 eV (0.1% of their binding). Vibrations are taken on a rigid slab, so by the reduced mass the stretch of a bond to one of its N, other than H's, can be a quarter or more too low.", "method": "Plane-wave PAW DFT. rev-vdW-DF2 made the structures and vibrations, from starts that learned potentials proposed, and r²SCAN+rVV10, optB88-vdW and RPBE are single points on those structures. optB88-vdW is close kin to rev-vdW-DF2, so their agreement shows little, and RPBE has no dispersion, so it binds large fragments too weakly. A star marks what is adsorbed. Each fragment is alone in its cell on a clean face, where a film that grows is crowded and rough. Energies are electronic, with no zero-point energy unless they say so. The slab is Ti60N60, with its lowest 60 atoms held, in a cell of 1.34 nm² by 27.5 Å, with a dipole correction. Its k-mesh is 2×2 shifted for structures and 2×2 shifted for energies, which are extrapolated from a Gaussian smearing of 0.2 eV. Each energy had a search for lower electronic states. rev-vdW-DF2's also tested for a magnet, and the other methods have spin only where it found one. Free molecules and solids were relaxed in rev-vdW-DF2 too, in cells and meshes of their own, and each method has one cutoff for them and the slab. Atoms count as bonded within 1.22 times the sum of their covalent radii plus 0.1 Å, and hollows of different stacking aren't told apart. Wavenumbers are with the slab held still, so by the reduced mass the stretch of a bond to one of its atoms is too low, by up to about half where that atom is much the lighter.", "search": "The learned potential PET-MAD relaxed 112 starts, which were made by docking it at random sites. It then tried 96 changes to the lowest. Another learned potential relaxed 144 more starts. DFT relaxed 4 of the proposed structures.", "known_errors": ["Against 9 binding energies of H, O and small molecules on Ru, Rh and Ir, derived from measurements, the mean absolute error was 0.33 eV (29% of the mean size) in rev-vdW-DF2, 0.49 (43%) in r²SCAN+rVV10, 0.33 (29%) in optB88-vdW and 0.29 (25%) in RPBE. In rev-vdW-DF2, all of them were too strong. RPBE's error is mostly that of NH₃ and two alkanes, which it binds too weakly or not at all. In rev-vdW-DF2, 7 differences between them of over 0.2 eV (0.61 on average) were 25% off, and 100% had the right sign. So rev-vdW-DF2 missed our pass mark (0.2 eV and 25%, with differences under 50% off and 85% right in sign). Trends between faces are barely tested. No measured case had a halogen, a precursor or a large ligand, or was on Mo or a compound.", "In all 26 whole reactions that were checked against tabulated enthalpies (of metal halides, carbonyls and RuO₄), all four methods put the way from the gaseous precursor to the film too far uphill, by a mean 1.6 to 1.9 eV a molecule (47% to 57% of the mean size). Their spread doesn't show this error, and how it's shared among the steps is unknown.", "A random 75 early fragments were searched again, about three times as hard and from another seed. In rev-vdW-DF2 that found a state over 0.1 eV lower (3% of a mean formation energy) in 6 of them, by at most 0.8 eV. The larger ones among them had had about 50 to 65 starts on PET-MAD, where later ones have 112."], "first_starts_that_became_something_else_on_PET-MAD": {"Ti(N(CH3)2)2(NH2)(Cp)* + HN(CH3)2*": 71, "Ti(HN(CH3)2)(N(CH3)2)(NH2)(Cp)* + N(CH3)2*": 6, "Ti(N(CH3)2)(NH2)(Cp)* + HN(CH3)2* + N(CH3)2*": 3, "Ti(cyclo[CH(NH2)CHCHCHCH])(HN(CH3)2)(N(CH3)2)2*": 1, "others": 1}, "formation_energy_eV": {"reaction": "Ti(solid) + 11 CH4(g) + 4 NH3(g) → Ti(HN(CH3)2)(N(CH3)2)2(NH2)(Cp)* + 15 H2(g)", "rev-vdW-DF2": 7.88, "r²SCAN+rVV10": 8.31, "optB88-vdW": 7.15, "RPBE": 13.48, "range": "6.33 eV, 69% of their mean size (1.16 eV without RPBE)", "signs": "agree"}, "in_rev-vdW-DF2": {"bonded": "N to 1 Ti (×3)", "bonds_to_the_slab_Å": {"N16–Ti(s)": [2.39], "N25–Ti(s)": [2.43], "N40–Ti(s)": [2.15]}, "own_bonds_Å": {"Ti1–N6": 2.52, "C2–N6": 1.46, "N6–C8": 1.48, "Ti1–N16": 2.29, "C12–N16": 1.47, "N16–C17": 1.47, "Ti1–N25": 2.34, "C21–N25": 1.47, "N25–C26": 1.47, "Ti1–C30": 2.4, "Ti1–C32": 2.5, "C30–C32": 1.41, "Ti1–C34": 2.51, "C32–C34": 1.41, "Ti1–C36": 2.39, "C34–C36": 1.42, "Ti1–C38": 2.33, "C30–C38": 1.42, "C36–C38": 1.42, "Ti1–N40": 2.1}, "bader_charge_e": -0.68, "bader_charges_e": {"Ti1": 1.73, "C2": 0.27, "N6": -1.0, "C8": 0.31, "C12": 0.32, "N16": -1.1, "C17": 0.31, "C21": 0.31, "N25": -1.1, "C26": 0.3, "C30": -0.13, "C32": -0.12, "C34": -0.12, "C36": -0.15, "C38": -0.14, "N40": -1.18}, "work_function_eV": {"clean": 3.18, "with_it": 2.67}, "d_band_centre_of_the_bonded_atoms_when_clean_eV": 0.79, "moment_of_the_cell_μB": 0.99, "largest_move_of_a_slab_atom_Å": 0.18, "wavenumbers_cm-1": "56 65 71 89 99 103 122 133 142 160 164 180 187 194 199 213 214 228 240 245 247 259 269 272 279 300 306 317 336 342 360 380 392 396 415 439 474 498 505 515 586 595 727 755 774 798 814 827 835 865 874 883 893 899 973 1006 1010 1012 1016 1026 1047 1051 1056 1058 1065 1074 1087 1099 1104 1107 1136 1165 1176 1181 1245 1251 1356 1360 1364 1365 1378 1388 1390 1395 1405 1407 1414 1423 1428 1434 1436 1439 1448 1449 1456 1460 1461 1467 1510 1515 2765 2774 2812 2817 2838 2861 2863 2873 2888 2917 2929 2989 3020 3023 3030 3039 3061 3069 3127 3133 3144 3150 3158 3347 3362 3410", "poses_and_their_eV_above_it_on_the_structures_mesh": [["N to 1 Ti (×3)", 0.0], ["N to 1 Ti (×2); C to 1 Ti (×2)", 0.16], ["C to 1 Ti; N to 1 Ti", 0.16], ["N to 1 Ti (×2)", 0.27]], "structure_Å": "Ti1 0.00 0.00 3.30; C2 -1.55 -2.94 2.60; H3 -1.74 -4.01 2.83; H4 -2.45 -2.56 2.10; H5 -0.68 -2.91 1.91; N6 -1.26 -2.12 3.77; H7 -0.41 -2.50 4.21; C8 -2.37 -2.32 4.74; H9 -3.32 -2.14 4.23; H10 -2.30 -1.61 5.58; H11 -2.37 -3.35 5.13; C12 -2.12 2.26 2.75; H13 -3.02 2.68 2.24; H14 -2.30 2.41 3.83; H15 -1.26 2.88 2.45; N16 -1.94 0.84 2.41; C17 -3.18 0.21 2.88; H18 -3.30 0.27 3.98; H19 -3.23 -0.84 2.57; H20 -4.07 0.72 2.45; C21 3.03 -0.81 2.73; H22 3.30 -0.87 3.80; H23 3.82 -1.40 2.21; H24 3.13 0.23 2.41; N25 1.70 -1.37 2.45; C26 1.78 -2.74 2.97; H27 2.67 -3.27 2.57; H28 1.89 -2.77 4.08; H29 0.92 -3.36 2.70; C30 1.42 1.08 4.91; H31 2.32 1.57 4.56; C32 1.33 -0.24 5.40; H33 2.15 -0.95 5.50; C34 0.00 -0.49 5.76; H35 -0.36 -1.42 6.20; C36 -0.78 0.66 5.46; H37 -1.84 0.78 5.62; C38 0.11 1.65 4.95; H39 -0.15 2.66 4.65; N40 0.90 1.47 2.12; H41 0.53 2.40 2.33; H42 1.90 1.57 2.33; Ti(s) -2.01 0.66 0.03; Ti(s) 1.59 -1.51 0.03; Ti(s) 0.87 1.37 -0.03"}, "run_times": ["a search for a fragment's poses with the learned potential PET-MAD (162 atoms): 2,197 s on 16 vCPUs (AMD EPYC).", "relaxations with a learned potential, and not DFT (162 atoms): 52 s on one shared H100.", "rev-vdW-DF2 relaxation of a slab, 5 runs (120 to 162 atoms): 53 to 1,650 s each on 16 vCPUs (AMD EPYC, Intel Xeon).", "rev-vdW-DF2 single point on a slab, with a search for lower electronic states, 3 runs (120 to 162 atoms): 42 to 724 s each on 16 vCPUs (AMD EPYC, Intel Xeon).", "r²SCAN+rVV10 single point on a slab, with a search for lower electronic states, 2 runs (120 to 162 atoms): 413 to 1,129 s each on 16 vCPUs (Intel Xeon).", "optB88-vdW single point on a slab, with a search for lower electronic states, 2 runs (120 to 162 atoms): 58 to 1,376 s each on 16 vCPUs (AMD EPYC, Intel Xeon).", "RPBE single point on a slab, with a search for lower electronic states, 2 runs (120 to 162 atoms): 42 to 438 s each on 16 vCPUs (AMD EPYC).", "rev-vdW-DF2 force constants of an adsorbate by finite differences in the DFT code, 7 runs (162 atoms): 1,685 to 5,013 s each on 16 vCPUs (AMD EPYC, Intel Xeon)."]}